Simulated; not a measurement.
{"formula": "PdCrO2", "space_group": "R-3m", "property": "relaxed structure and ground state", "method": {"name": "PBE+U (U = 2.8 eV on Cr)", "program": "dft", "in_general": "The crystal is relaxed with density functional theory in a plane-wave PAW code, using PBE+U, with spin. That is PBE, a GGA functional, with Dudarev's U of 2.4 eV on V, 2.8 eV on Cr, 3.9 eV on Mn, 3.5 eV on Fe, 3.32 eV on Co, 6.2 eV on Ni, 4.38 eV on Mo and 6.2 eV on W. DFT starts from a learned potential's guess (PET-MAD or PET-OMat) where that lies near the starting structure, and from the starting structure too where the guess goes far. A few collinear magnetic orders are tried wherever a moment survives, and the relaxation keeps the starting symmetry unless such an order, or an order of the orbitals, lowers it. All this is at 0 K, for perfectly ordered crystals, without zero-point energy, spin–orbit coupling or long-range dispersion forces. Each U acts on the metal's d orbitals, made orthogonal to its neighbours' orbitals. The values are those that Wang et al. use (2021, Sci. Rep. 11, 15496), but we refitted V's, Cr's and Fe's to measured enthalpies, since theirs act on other orbitals and are too strong on these. With a U the d electrons can settle in several states. So where a magnetic ion's electrons have a choice of orbitals, or a magnet has little or no gap, the DFT code searches for the lowest state within the cell. Where its orbitals have less symmetry than the crystal, the atoms are free to follow.", "caveats": ["The reference energies of O₂, F₂, Cl₂ and each metal with a U, and most values of U, were fitted to measured formation enthalpies, which may have included this crystal's."]}, "caution": "Some of these results are doubtful; see the notes after them.", "values": {"volume_Å3_per_atom": 11.61, "density_g_per_cm3": 6.81, "formation_energy_eV_per_atom": -1.656, "band_gap_eV": 0.0, "magnetic_order": "antiferromagnetic", "net_spin_moment_μB_per_formula_unit": 0.0, "largest_atomic_spin_moment_μB": 2.43}, "structure": {"cell": {"a": 2.973, "c": 18.2}, "sites": [["Pd", "3a", 0, 0, 0], ["Cr", "3b", 0, 0, 0.5], ["O", "6c", 0, 0, 0.1108]], "relaxed_in": "PBE+U (U = 2.8 eV on Cr)", "starting_structure": "a calculated one from the Materials Project", "before_relaxation": {"space_group": "R-3m", "cell": {"a": 2.944, "c": 18.058}, "sites": [["Pd", "3a", 0, 0, 0], ["Cr", "3b", 0, 0, 0.5], ["O", "6c", 0, 0, 0.1113]]}}, "notes_on_the_results": {"notes": ["Relaxed PdCrO₂: space group R-3m, 4 atoms in the primitive cell, 11.61 Å³ per atom, 6.81 g/cm³", "Neighbours: Pd has 2 O at 2.02 Å (180° apart) and 6 Pd at 2.97 Å. Cr has 6 O at 2.00 Å [CrO₆ octahedron, angles 84 to 96°]. O has 3 Cr at 2.00 Å and 1 Pd at 2.02 Å. The shortest Cr–Cr distance is 2.97 Å and Pd–Cr 3.49 Å.", "Formation energy: −1.656 eV per atom, from fcc Pd (space group Fm-3m, ferromagnetic in PBE, unlike the real metal), Cr's fitted energy and O₂'s fitted energy.", "Magnetism: antiferromagnetic, with no net moment. Spins are opposed in 2/3 of the Cr–Cr pairs at 2.97 Å. The spins form (110) layers 1.5 Å apart, two up and two down. The moments within atomic spheres, whose radii are about 0.4 of each atom's shortest bond and so grow with it, are Cr ±2.43 μB.", "This is the lowest state found from 11 collinear starts. On the structure relaxed from parallel spins, rougher runs with fewer k-points give the states these energies in meV per Cr, by the share of Cr–Cr pairs that are opposed: this order (2/3 at 2.99 Å, 1/3 at 5.18 Å and 1/3 at 6.28 Å), −4.1; 2/3 at 2.99 Å, 1/3 at 5.18 Å and 2/3 at 6.28 Å, −3.5; 1/3 at 2.99 Å, 2/3 at 5.18 Å and 1/6 at 6.28 Å, −2.5; parallel, 0. With each relaxed and with the full k-points, this state lies 9.6 meV per Cr below parallel spins. The list leaves out further states, from +2.7 up.", "By our own fit to the orders' energies, the couplings compete. So a non-collinear order, which this search leaves out, is likely to be lower on the undistorted crystal, although this order's distortion can make up for that.", "This order strains the crystal by up to 0.4% and shifts atoms by up to 0.02 Å, which is averaged out in the structure above.", "Occupations of the d shells' natural orbitals, out of 1 for each spin, with U = 2.8 eV on Cr: Cr, majority 0.98 × 3, 0.34 × 2 and minority 0.25, 0.24, 0.09 × 2, 0.08.", "These electrons may settle in several states, and this is the lowest that a search found in this cell.", "Band gap (PBE+U): none, so it is a metal. Its electrons could fill whole bands, but these overlap the next by at least 0.79 eV. The density of states at the Fermi level, averaged over about 0.1 eV, is 0.14 per eV per atom."]}, "run_times": {"this_calculation": ["PBE+U single point, 24 runs (spin-polarised): from 3 s (4 atoms, 256 k-points) to 14 s (16 atoms, 128 k-points, light settings) on 4 vCPUs (AMD EPYC), summing to 2.5 min.", "PBE+U single point, 3 runs (16 atoms, spin-polarised): from 17 s (400 k-points, light settings) to 42 s (1,568 k-points) on 16 vCPUs (AMD EPYC), summing to 99 s.", "PBE+U search for the lowest filling of the orbitals, 2 runs (spin-polarised, light settings): 1 s (4 atoms, 50 k-points) and 3 s (16 atoms, 20 k-points) on 4 vCPUs (AMD EPYC).", "PBE+U relaxation (4 atoms, 1,024 k-points, spin-polarised, 6 steps): 11 s on 4 vCPUs (AMD EPYC).", "PBE+U relaxation, 4 runs (spin-polarised): from 13 s (16 atoms, 192 k-points, 5 steps) to 29 s (4 atoms, 5,324 k-points, 6 steps) on 16 vCPUs, summing to 76 s.", "PBE+U single point (4 atoms, 400 k-points, light settings): 2 s on 4 vCPUs (AMD EPYC).", "PBE+U single point with band energies (16 atoms, 1,568 k-points, bands at 348 k-points, spin-polarised): 72 s on 16 vCPUs (Intel Xeon).", "Together these used 77 vCPU-minutes."]}}